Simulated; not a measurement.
{"formula": "Cu2ZnSnS4", "space_group": "P-42c", "property": "phonon spectrum", "method": {"name": "harmonic phonons by finite displacements in r²SCAN", "program": "The DFT code for the forces and phonopy 4.13 for the interpolation, with our own scripts for the force constants and sums", "known_error": "In our tests of r²SCAN on insulators without moments, the highest optical frequency at Γ, without any longitudinal shift, was typically 1.3% from the measured one (91 crystals) and the entropy at 298 K 1.2% (62), with nine in ten within about 6 and 4%, but one soft polar mode was 30% too low."}, "notes": ["The force constants are from frozen waves at 6 distinct wavevectors, on a superlattice that is at least 10 Å across.", "The LO–TO splitting is from Born charges and ε∞ found by perturbation theory with r²SCAN.", "The sums over the modes are given whether or not the crystal survives to each temperature, and leave out anharmonicity and thermal expansion.", "An instability between the calculated wavevectors could be missed, as could a weak one to a uniform strain.", "The Debye temperature is that of a Debye spectrum with the same mean frequency, and can lie far from the usual one, which rests on the sound waves.", "The dispersion's lines are in the reciprocal axes of the conventional cell, and run from Γ up to the wave that doubles the primitive cell. A point with * is interpolated, which is least sure for the lowest branches, and can make a real mode imaginary. At ζ = 0 the longitudinal modes have their shift for that direction.", "The values leave out spin–orbit coupling.", "The remaining notes are on the crystal's structure and ground state.", "r²SCAN puts Cu's and Ag's filled d levels too high, so such a compound's gap is typically 0.6 to 1.1 eV too narrow, and can close."], "values": {"has_imaginary_modes": false, "highest_frequency_cm-1": 358, "optical_frequencies_at_gamma_cm-1": [67, 67, 69, 69, 76, 76, 81, 82, 82, 86, 93, 97, 100, 100, 118, 134, 149, 149, 158, 158, 166, 237, 245, 245, 259, 264, 264, 280, 283, 283, 286, 288, 288, 289, 290, 307, 318, 324, 325, 329, 329, 332, 332, 344, 357], "frequencies_at_zone_boundary_cm-1": {"Z": [43, 43, 45, 45, 70, 70, 73, 73, 77, 77, 87, 87, 90, 90, 92, 92, 94, 94, 151, 151, 157, 157, 157, 157, 245, 245, 255, 255, 264, 264, 283, 283, 286, 286, 287, 287, 293, 293, 312, 312, 323, 323, 329, 329, 332, 332, 358, 358], "M": [60, 61, 61, 62, 62, 64, 64, 64, 68, 69, 69, 73, 87, 96, 96, 99, 133, 143, 143, 144, 144, 154, 154, 158, 248, 250, 250, 261, 261, 262, 262, 264, 277, 277, 291, 291, 294, 302, 311, 316, 326, 326, 328, 330, 331, 334, 348, 348], "R": [64, 64, 67, 67, 76, 77, 80, 80, 82, 82, 84, 87, 98, 98, 101, 103, 126, 126, 135, 137, 149, 151, 155, 155, 247, 249, 258, 264, 265, 268, 275, 277, 280, 282, 283, 288, 288, 288, 301, 306, 316, 326, 332, 332, 350, 352, 352, 354], "A": [64, 64, 65, 65, 66, 66, 68, 68, 76, 76, 80, 80, 82, 82, 84, 84, 139, 139, 146, 146, 151, 151, 153, 153, 250, 250, 253, 253, 262, 262, 264, 264, 281, 281, 289, 289, 299, 299, 314, 314, 324, 324, 329, 329, 333, 333, 350, 350], "X": [65, 66, 66, 67, 68, 70, 71, 72, 87, 91, 93, 93, 94, 98, 101, 102, 118, 130, 136, 146, 147, 148, 154, 155, 247, 249, 257, 259, 268, 272, 274, 278, 281, 282, 283, 287, 288, 289, 298, 307, 320, 327, 330, 332, 349, 352, 352, 354]}, "dispersion_cm-1": {"(ζ, 0, 0)": {"ζ = 0": [0, 0, 0, 67, 67, 69, 69, 76, 77, 81, 82, 82, 86, 93, 97, 100, 100, 118, 134, 149, 149, 158, 158, 166, 237, 245, 254, 259, 264, 264, 280, 283, 285, 286, 288, 289, 290, 294, 307, 318, 324, 325, 329, 330, 332, 343, 344, 357], "ζ = 1/4*": [42, 43, 65, 67, 69, 74, 76, 79, 80, 83, 83, 87, 90, 91, 95, 99, 100, 126, 138, 148, 149, 153, 157, 161, 240, 250, 254, 255, 267, 270, 275, 281, 284, 284, 285, 287, 289, 291, 306, 309, 320, 326, 330, 330, 344, 347, 348, 355], "ζ = 1/2": [65, 66, 66, 67, 68, 70, 71, 72, 87, 91, 93, 93, 94, 98, 101, 102, 118, 130, 136, 146, 147, 148, 154, 155, 247, 249, 257, 259, 268, 272, 274, 278, 281, 282, 283, 287, 288, 289, 298, 307, 320, 327, 330, 332, 349, 352, 352, 354]}, "(ζ, ζ, 0)": {"ζ = 0": [0, 0, 0, 67, 67, 69, 69, 76, 77, 81, 82, 82, 86, 93, 97, 100, 100, 118, 134, 149, 149, 158, 158, 166, 237, 245, 254, 259, 264, 264, 280, 283, 285, 286, 288, 289, 290, 294, 307, 318, 324, 325, 329, 330, 332, 343, 344, 357], "ζ = 1/4*": [44, 60, 67, 69, 69, 71, 77, 77, 80, 81, 83, 87, 91, 92, 93, 95, 101, 134, 144, 147, 149, 152, 155, 159, 243, 249, 252, 258, 264, 270, 272, 276, 279, 281, 286, 288, 294, 295, 304, 313, 320, 321, 332, 332, 340, 345, 353, 353], "ζ = 1/2": [60, 61, 61, 62, 62, 64, 64, 64, 68, 69, 69, 73, 87, 96, 96, 99, 133, 143, 143, 144, 144, 154, 154, 158, 248, 250, 250, 261, 261, 262, 262, 264, 277, 277, 291, 291, 294, 302, 311, 316, 326, 326, 328, 330, 331, 334, 348, 348]}, "(0, 0, ζ)": {"ζ = 0": [0, 0, 0, 67, 67, 69, 69, 76, 76, 81, 82, 82, 86, 93, 97, 100, 100, 118, 134, 149, 149, 158, 158, 166, 245, 245, 254, 259, 264, 264, 280, 283, 283, 286, 288, 288, 289, 296, 307, 318, 324, 325, 329, 329, 332, 332, 357, 357], "ζ = 1/4*": [23, 23, 36, 59, 59, 72, 72, 77, 77, 83, 84, 84, 87, 92, 96, 97, 97, 101, 146, 150, 150, 158, 158, 164, 245, 245, 254, 257, 264, 264, 283, 283, 283, 288, 288, 288, 288, 295, 309, 316, 323, 325, 329, 329, 332, 332, 357, 358], "ζ = 1/2": [43, 43, 45, 45, 70, 70, 73, 73, 77, 77, 87, 87, 90, 90, 92, 92, 94, 94, 151, 151, 157, 157, 157, 157, 245, 245, 255, 255, 264, 264, 283, 283, 286, 286, 287, 287, 293, 293, 312, 312, 323, 323, 329, 329, 332, 332, 358, 358]}}, "density_of_states": {"bin_width_cm-1": 20, "percent_of_modes": [0, 1, 3, 15, 14, 2, 3, 12, 0, 0, 0, 0, 8, 9, 12, 6, 8, 7]}, "mean_frequency_cm-1": 198, "mean_frequency_by_element_cm-1": {"Cu": 114, "Zn": 144, "Sn": 141, "S": 267}, "debye_temperature_of_the_mean_frequency_K": 380, "widest_gap_cm-1": 71, "branch_groups": [{"branches": 24, "range_cm-1": [0, 166], "kinetic_energy_percent": {"Cu": 45, "Zn": 20, "Sn": 20, "S": 14}}, {"branches": 24, "range_cm-1": [237, 358], "kinetic_energy_percent": {"S": 86}}], "zero_point_energy_meV_per_atom": 36.8, "vibrational_free_energy_meV_per_atom": {"50 K": 36, "100 K": 32, "200 K": 14, "298 K": -14, "600 K": -141, "1000 K": -370}, "vibrational_entropy_J_per_K_mol_atoms": {"50 K": 3.9, "100 K": 10.9, "200 K": 23.0, "298 K": 31.7, "600 K": 48.3, "1000 K": 60.8}, "isochoric_heat_capacity_J_per_K_mol_atoms": {"50 K": 7.0, "100 K": 13.8, "200 K": 20.5, "298 K": 22.7, "600 K": 24.4, "1000 K": 24.7}, "isochoric_specific_heat_at_298_K_J_per_g_K": 0.414, "mean_on_site_force_constant_N_per_m": {"Cu": 61, "Zn": 103, "Sn": 207, "S": 147}, "rms_displacement_along_one_axis_at_298_K_Å": {"Cu": 0.124, "Zn": 0.107, "Sn": 0.091, "S": 0.094}, "rms_displacement_along_one_axis_at_0_K_Å": {"Cu": 0.053, "Zn": 0.048, "Sn": 0.038, "S": 0.05}, "rms_displacement_by_axis_at_298_K_Å": {"Cu": {"c": 0.123, "perpendicular to c": 0.124}, "Zn": {"c": 0.107, "perpendicular to c": 0.107}, "Sn": {"c": 0.09, "perpendicular to c": 0.091}, "S": {"c": 0.096, "perpendicular to c": 0.094}}}, "measured": ["Measured on Cu2ZnSnS4 (I-4): Debye temperature 294 K (polycrystal, calorimetric, relaxation calorimetry).", "Measured on Cu2ZnSnS4 (I-4): Debye temperature 302 K (single crystal, calorimetric, heat capacity below 7 K).", "Measured on Cu2ZnSnS4 (I-4): heat capacity 190 J/(mol K) (polycrystal, 295 K, relaxation calorimetry).", "Measured on Cu2ZnSnS4 (I-4): heat capacity 190 J/(mol K), or 23.75 J/(K·mol of atoms) (polycrystal, 295 K, relaxation calorimetry).", "Measured on ZnCu2SnS4 (I-4): highest zone-centre phonon 352 cm⁻¹ (single crystal, polarised Raman scattering)."], "structure": {"cell": {"a": 5.414, "c": 10.822}, "sites": [["Cu", "2b", 0.5, 0, 0.25], ["Cu", "2e", 0, 0, 0], ["Zn", "2f", 0.5, 0.5, 0], ["Sn", "2d", 0, 0.5, 0.25], ["S", "8n", 0.235, 0.2571, 0.6209]], "relaxed_in": "r²SCAN", "starting_structure": "a calculated one from the Open Quantum Materials Database"}, "ground_state": {"method": "r²SCAN", "program": "dft", "energy_above_hull_meV_per_atom": 3, "magnetic_order": "none"}, "notes_on_the_results": {"notes": ["The optical frequencies at Γ are without the shift of the longitudinal modes, which takes none above the highest.", "The zone's boundary is listed only where a wave doubles the cell. The softest mode there has 34% of its kinetic energy on Cu, 25% on S, 24% on Sn and 16% on Zn, and moves the atoms mostly perpendicular to c."]}, "run_times": {"this_property": ["r²SCAN single point (16 atoms, 256 k-points): 50 s on 4 vCPUs (AMD EPYC).", "r²SCAN single point, 58 runs: from 24 s (16 atoms, 256 k-points) to 1.9 min (32 atoms, 128 k-points) on 16 vCPUs (AMD EPYC), summing to 66 min.", "r²SCAN DFPT permittivity and Born charges with their ground state (16 atoms, 128 k-points, further k-points of its own for the field's response): 64 s on 16 vCPUs (AMD EPYC).", "phonopy, phonon spectrum and thermal properties from given force constants (16 atoms): 3 s on 4 vCPUs (Intel Xeon).", "phonopy, phonon density of states from given force constants (16 atoms): 2 s on 4 vCPUs (Intel Xeon).", "phonopy, phonon dispersion from given force constants (16 atoms): 2 s on 4 vCPUs (Intel Xeon).", "Together these used 18 vCPU-hours."]}}